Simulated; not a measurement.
{"formula": "C18H10N2SSe", "space_group": "Pmn2_1", "property": "relaxed structure and formation energy", "method": {"name": "r²SCAN+rVV10", "program": "dft", "known_error": "On molecular and organic crystals with hydrogen in our tests, none with a Hubbard U, it put 14 formation energies 0.1 eV per atom below their measured enthalpies, and made volumes 5% too small, on average. Its competing phases and elements may have used any of our builds. Put on one zero, their energies agreed within 0.13 meV per atom in nine of ten, but about one magnetic run in fifty ended in another state."}, "notes": ["The hull is built from a list of measured and predicted phases of these elements, in the same method. Most of those were relaxed by a learned potential and then loosely by DFT, which in a few left the potential's cell as it was.", "The formation energy leaves out zero-point energy, which matters with so much hydrogen.", "The cohesive energy is relative to free atoms, and not to free molecules.", "An organic compound can lie far above the hull and still keep, since its bonds change only over high barriers.", "The groups are judged by their atoms' distances, and leave out bonds to metals.", "A label such as C1 counts that element's sites, in the structure's order.", "Our list of phases has no other structure of this formula, so none was compared.", "In a crystal of molecules, the gap in r²SCAN+rVV10 was typically 35 to 45% narrower than by G₀W₀ in our tests."], "values": {"formation_energy_eV_per_atom": 0.092, "energy_above_hull_meV_per_atom": 242, "cohesive_energy_eV_per_atom": 5.45, "band_gap_eV": 2.23, "gap_is_direct": false, "least_direct_gap_eV": 2.25, "density_g_per_cm3": 1.81, "volume_Å3_per_atom": 10.46, "magnetic_order": "none", "covalent_groups_of_non_metals_per_formula_unit": {"C18H10N2SSe": 1}, "dimensions_of_bonding": 0, "is_polar": true, "nearest_neighbours_Å": {"C–H": 1.08, "C–N": 1.31, "C–C": 1.37, "C–S": 1.76, "C–Se": 1.91}, "neighbours": {"C1": "2 C at 1.38 and 1.41 Å (119° apart) and 1 S at 1.76 Å", "C2": "2 C at 1.38 and 1.42 Å (119° apart) and 1 Se at 1.91 Å", "C3": "1 H at 1.09 Å, 1 N at 1.31 Å and 1 C at 1.41 Å (N–C–C 124°)", "C4": "3 C (1 at 1.41, 1 at 1.42 and 1 at 1.43 Å)", "C5, C7, C8 and C9": "1 H at 1.08 to 1.09 Å and 2 C at 1.37 to 1.41 Å (C–C–C 120 to 121°)", "C6": "1 N at 1.36 Å and 2 C at 1.41 and 1.43 Å", "H1, H2, H3, H4 and H5": "1 C at 1.08 to 1.09 Å", "N": "2 C at 1.31 and 1.36 Å (118° apart)", "Se": "2 C at 1.91 Å (98° apart)", "S": "2 C at 1.76 Å (102° apart)"}, "lowest_mixture_of_other_formulas": [{"formula": "C", "share_of_atoms": 0.547}, {"formula": "(NH4)2S", "space_group": "Fm-3m", "share_of_atoms": 0.258, "formation_energy_eV_per_atom": -0.377, "structure_is_from": "OQMD"}, {"formula": "(NH4)2Se5", "space_group": "P2_1/c", "share_of_atoms": 0.094, "formation_energy_eV_per_atom": -0.278, "structure_is_by_analogy": true}, {"formula": "CH4", "space_group": "I-43m", "share_of_atoms": 0.078, "formation_energy_eV_per_atom": -0.258, "structure_is_from": "the Materials Project"}, {"formula": "(NH4)2S5", "space_group": "P2_1/c", "share_of_atoms": 0.023, "formation_energy_eV_per_atom": -0.3, "structure_is_from": "the Materials Project"}], "energy_above_that_mixture_meV_per_atom": 242}, "structure": {"cell": {"a": 23.754, "b": 7.103, "c": 3.97}, "sites": [["C", "4b", 0.0576, 0.0174, 0], ["C", "4b", 0.0605, 0.8343, 0.113], ["C", "4b", 0.1042, 0.1378, 0.0527], ["C", "4b", 0.1097, 0.773, 0.2826], ["C", "4b", 0.1172, 0.59, 0.4157], ["C", "4b", 0.155, 0.9052, 0.3097], ["C", "4b", 0.1675, 0.5384, 0.5607], ["C", "4b", 0.2058, 0.8476, 0.4613], ["C", "4b", 0.2122, 0.6681, 0.5823], ["H", "4b", 0.0825, 0.491, 0.4037], ["H", "4b", 0.1014, 0.2827, 0.9654], ["H", "4b", 0.1731, 0.3966, 0.6564], ["H", "4b", 0.2398, 0.9486, 0.4786], ["H", "4b", 0.2518, 0.6271, 0.6958], ["N", "4b", 0.1515, 0.0852, 0.1947], ["Se", "2a", 0, 0.6633, 1.0326], ["S", "2a", 0, 0.1101, 0.7782]], "relaxed_in": "r²SCAN+rVV10", "before_relaxation": {"source": "a measured one from the Crystallography Open Database", "space_group": "Pmn2_1", "cell": {"a": 23.625, "b": 7.33, "c": 4.13}, "sites": [["C", "4b", 0.0576, 0.0112, 0], ["C", "4b", 0.0602, 0.8351, 0.0946], ["C", "4b", 0.1039, 0.1285, 0.0611], ["C", "4b", 0.1085, 0.7724, 0.2699], ["C", "4b", 0.1162, 0.5945, 0.3922], ["C", "4b", 0.1532, 0.9034, 0.3174], ["C", "4b", 0.1644, 0.5462, 0.5483], ["C", "4b", 0.2024, 0.8466, 0.4792], ["C", "4b", 0.2081, 0.6711, 0.5885], ["H", "4b", 0.0876, 0.5113, 0.3143], ["H", "4b", 0.1, 0.244, 0.9385], ["H", "4b", 0.1681, 0.4271, 0.5795], ["H", "4b", 0.2317, 0.9306, 0.4578], ["H", "4b", 0.2419, 0.6365, 0.6474], ["N", "4b", 0.1499, 0.0791, 0.2107], ["Se", "2a", 0, 0.669, 0.9995], ["S", "2a", 0, 0.1007, 0.773]]}}, "measured": ["Measured at 293 K: a = 23.625 Å, b = 7.330 Å and c = 4.130 Å (Acta Crystallographica E, 2006; COD 2209930). The relaxed volume is 6.3% smaller. In the measured cell, the relaxed fractional coordinates put every atom but H within 0.14 Å of its measured place, and every H within 0.41 Å. A measured place of H is often rough, above all where it was found with X-rays, which hardly see H and put it too near the atom that it is bonded to."], "notes_on_the_results": {"notes": ["DFT reaches this structure both by itself and after a learned potential has taken the relaxation's first steps. No distortion of lower symmetry was looked for, except any that an order of spins or orbitals brings, so the crystal may be unstable against one.", "Its volume ends 6% smaller than in the measured structure from which it began. The calculation leaves out thermal and zero-point expansion.", "The strongest bonds, judged by their lengths, form separate C₁₈H₁₀N₂SeS groups, and the shortest contact between those is H–H at 2.17 Å. Between atoms other than H it is C–S at 3.44 Å.", "The formation energy is relative to graphite, H₂ molecules, N₂ molecules, trigonal Se and orthorhombic S₈.", "No moments survive from a start with parallel spins.", "The band gap is indirect, from Γ to a point near k = (0, 0.36, 0). The least direct gap lies at a point near k = (0, 0.3, 0). Here k is in the reciprocal axes of the conventional cell."]}, "run_times": {"relaxation_and_ground_state": ["The learned potential PET-MAD, first guess at the structure, which DFT may not use (64 atoms): 34 s on 4 vCPUs (AMD EPYC).", "r²SCAN+rVV10 single point, 2 runs (64 atoms, 18 k-points, spin-polarised): 18 to 63 s each on 16 vCPUs.", "r²SCAN+rVV10 relaxation, 4 runs (64 atoms): from 19 s (15 k-points, 10 steps) to 38 s (18 k-points, 14 steps) on 16 vCPUs, summing to 97 s.", "r²SCAN+rVV10 single point with band energies, 3 runs (64 atoms, 18 k-points): from 25 s (bands at 8 k-points) to 57 s (bands at 33 k-points) on 16 vCPUs, summing to 1.9 min.", "Together these used 80 vCPU-minutes."]}}